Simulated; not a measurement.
{"material": "P4/mmm CuAu(101) on P4₂/mnm GeO₂(100)", "family": "metals on semiconductors and insulators", "design": {"substrate": "GeO2", "film": "CuAu", "fit": 1}, "method": "One abrupt interface between two stoichiometric slabs in vacuum, at 0 K, with the film strained to the substrate. Indices are on the axes of each space group's standard setting. Each crystal was relaxed beforehand in r²SCAN+rVV10 in VASP. The learned potential PET-MAD ranked its faces and endings, and with D3 chose the arrangement, and but for magnetic metals and some other magnets set the film's thinning and inner displacements and each slab's far face, which DFT holds as they are. r²SCAN+rVV10 in our DFT code (PAW, 480 eV, dipole correction) relaxed up to 6 Å on each side of the interface, and the same atoms of each slab alone, for up to three pairs of endings. The values are those of the pair with the highest work of separation less the cost of its two cuts, which is the potential's less what the bare slabs gain in DFT. Band edges are those of the unstrained bulk crystals in HSE06, plus any spin–orbit shift from r²SCAN in VASP, lined up by the atoms' potentials in each slab's middle, and followed to the interface along any field there.", "check_against_measurements": {"summary": "The barriers were compared with published measurements on 249 pairs, whatever face was measured and with a pair's two barriers related by its measured gap, and were 0.45 eV off for electrons and 0.53 for holes (root mean square), with the largest misses on wide gaps. Their differences between two substrates under one metal beat predicting none, though for electrons only narrowly without the gaps of over 5 eV, but those between two metals on one substrate didn't: they were 0.44 eV off against 0.38, though 70% of those measured at 0.2 eV or more had the right sign. The works were compared with those of 62 pairs, mostly from liquid drops on ceramics or glass and then raised by 28% (the median by which the solid metals' calculated surface energies exceed their liquids' measured surface tensions), and were 0.76 J/m² too high on average, most of all on nitrides, SiC and diamond, and their differences were worse than predicting none (1.04 against 0.54 J/m²). The dipole is unchecked. Where two metals' barriers were calculated to differ by 0.65 eV or more, the measured difference was typically a third of that, so a ranking of metals is the calculation's, and may not hold in real contacts. The 25 electron barriers that were calculated at 0.6 eV or less, with 1.5 eV or more for holes, were 0.5 eV too low on average. About a fifth of the library was added after this comparison: most of its magnets, ordered alloys and semimetals, every crystal of over 24 atoms, and those with Pr, Nd or a noble gas. Eleven electron barriers with those metals, seven of them Cr's, were then 0.77 eV off, or 0.43 without Cr on BN, which was 2.2 eV too low. Three more were stopped unfinished.", "properties": {"electron barrier": {"bar": "missed, with an error in a change of substrate of 0.63 eV, against a bar of 0.40 and 1.31 for predicting no change", "least_change_taken_as_resolved": "0.65 eV"}, "hole barrier": {"bar": "missed, with an error in a change of substrate of 0.80 eV, against a bar of 0.40 and 1.71 for predicting no change", "least_change_taken_as_resolved": "0.8 eV"}}, "failed": {"a barrier's change between two metals on one substrate": "an error of 0.44 eV, against a bar of 0.40 and 0.38 for predicting no change", "work of separation": "an error in a change of 1.04 J/m², against a bar of 0.45 and 0.54 for predicting no change"}}, "warnings": ["Nothing tests how far the two crystals would react in time, or whether this interface could be grown. Other faces, endings or oxygen contents can give very different values."], "caution": "Some of these results are doubtful; see the notes after them.", "substrate": {"formula": "GeO2", "space_group": "P4_2/mnm", "face": "(100)", "cells_in_the_ending": 1, "outer_planes_before_relaxing": "O, Ge at 0.9 Å, O at 1.7 Å, O at 2.2 Å", "on_the_relaxed_bare_face": "each element's outermost atom lies at a depth of 0.0 Å for O and 1.0 Å for Ge", "hse06_gap_eV": 3.75, "r2scan_rvv10_gap_without_spin_orbit_coupling_eV": 2.51, "spin_orbit_coupling_included": true, "bare_ionisation_energy_eV": 9.57, "bare_electron_affinity_eV": 5.82}, "film": {"formula": "CuAu", "space_group": "P4/mmm", "face": "(101)", "cells_in_the_ending": 1, "outer_planes_before_relaxing": "CuAu, CuAu at 2.2 Å", "on_the_relaxed_bare_face": "each element's outermost atom lies at a depth of 0.0 Å for Au and 0.1 Å for Cu", "note": "The lattice lengths are the unstrained crystal's, and the bare levels the strained film's.", "bare_work_function_eV": 5.12}, "fit": "1 cell of CuAu(101) on 1 of GeO₂(100), with [010] along [001], in 12.6 Å² and 36 atoms; the film is strained by −0.8% and −2.0% in the plane and +1.3% along its normal", "values": {"electron_barrier_eV": -0.25, "hole_barrier_eV": 4.0, "work_of_separation_J_per_m2": 0.94, "shortest_distance_across_A": 2.07, "interface_dipole_eV": -0.46}, "standard_errors": {"electron_barrier_eV": 0.25, "hole_barrier_eV": 0.25, "interface_dipole_eV": 0.25}, "definitions": {"electron_barrier_eV": "The substrate's conduction edge less the Fermi level.", "hole_barrier_eV": "The Fermi level less the substrate's valence edge.", "work_of_separation_J_per_m2": "The energy to part the interface into two relaxed slabs, with the film still strained.", "shortest_distance_across_A": "The shortest distance between an atom of the substrate and one of the film.", "interface_dipole_eV": "How far joining raises the film's levels against the substrate's, from where a common vacuum level puts them.", "standard_errors": "Rough allowances for tied endings, a field in a slab, charge in r²SCAN's bands or a semimetal's gap on the k-mesh. They aren't statistical, and leave out the method's own error."}, "search": ["the learned potential PET-MAD, with D3's dispersion, relaxed 32 placings, and has a work of separation of 1.04 J/m² for this one", "GeO₂ ends, before relaxing and in one cell of its face, in O, Ge at 0.9 Å, O at 1.7 Å, O at 2.2 Å", "CuAu ends, before relaxing and in one cell of its face, in CuAu, CuAu at 2.2 Å", "CuAu's (101) is (111) on the fcc-like axes that are often used for it"], "other_endings": [], "bonding": "shortest distance across 2.07 Å (Cu–O, the film's atom first); contacts within 1.17 times their covalent radii and 0.7 Å of both atoms' shortest: Cu–O 7.9 per nm² at 2.07 Å", "structure": {"cell_A": [[2.875, 0.0, 0.0], [0.0, 4.4, 0.0], [0.0, 0.0, 44.8]], "symbols": "O Ge O O Ge O O Ge O O Ge O O Ge O O Ge O O Ge O O Ge O Cu Au Cu Au Cu Au Cu Au Cu Au Cu Au", "substrate_atoms": 24, "positions_from_the_learned_potential_A": [[2.87, 1.6, 7.05], [1.44, 2.12, 8.02], [0.0, 3.2, 8.79], [1.44, 0.92, 9.41], [0.0, 0.0, 10.22], [1.44, 3.54, 11.07], [2.88, 1.34, 11.57], [1.44, 2.2, 12.42], [0.0, 3.06, 13.28], [1.44, 0.86, 13.77], [0.0, 0.0, 14.62], [1.44, 3.54, 15.48], [0.0, 1.34, 15.97], [1.44, 2.2, 16.82], [0.0, 3.06, 17.68], [1.44, 0.86, 18.17], [0.0, 0.0, 19.02], [1.44, 3.56, 19.91], [0.0, 1.33, 20.43], [1.44, 2.22, 21.21], [0.0, 3.12, 22.09], [1.44, 1.01, 22.7], [0.0, 4.36, 23.4], [1.44, 3.77, 24.41], [1.44, 0.71, 37.64], [0.0, 2.92, 37.75], [1.44, 3.05, 35.5], [0.0, 0.85, 35.41], [1.44, 1.02, 33.22], [0.0, 3.22, 33.22], [1.44, 3.44, 30.97], [0.0, 1.24, 31.01], [1.44, 1.49, 28.8], [0.0, 3.68, 28.73], [1.44, 3.71, 26.47], [0.0, 1.52, 26.59]], "relaxed_positions_A": [[2.87, 1.6, 7.05], [1.44, 2.12, 8.02], [0.0, 3.2, 8.79], [1.44, 0.92, 9.41], [0.0, 0.0, 10.22], [1.44, 3.54, 11.07], [2.88, 1.34, 11.57], [1.44, 2.2, 12.42], [0.0, 3.06, 13.28], [1.44, 0.86, 13.77], [0.0, 0.0, 14.62], [1.44, 3.54, 15.48], [0.0, 1.34, 15.97], [1.44, 2.2, 16.82], [0.0, 3.06, 17.68], [1.44, 0.86, 18.17], [0.0, 0.0, 19.02], [1.44, 3.54, 19.87], [0.0, 1.33, 20.4], [1.44, 2.21, 21.23], [0.0, 3.13, 22.05], [1.44, 1.01, 22.68], [0.0, 4.36, 23.42], [1.44, 3.71, 24.37], [1.44, 0.63, 37.69], [-0.0, 2.84, 37.8], [1.44, 2.97, 35.54], [0.0, 0.77, 35.46], [1.44, 0.93, 33.27], [0.0, 3.13, 33.27], [1.44, 3.37, 30.98], [0.0, 1.17, 31.04], [1.44, 1.48, 28.84], [0.0, 3.67, 28.72], [1.44, 3.66, 26.44], [0.0, 1.47, 26.61]], "largest_force_eV_per_A": 0.017}, "notes_on_the_results": {"known_limit": "Against measurements of liquid metals on crystals with a gap, this method's works of separation did worse than predicting no change. They are those of ideal, clean faces, and can be many times the measured ones, above all on diamond, SiC and nitrides. ", "warnings": ["The Fermi level has reached r²SCAN's own conduction band, whose carriers hold it back, so the barriers are less sure. The edges are read just behind the relaxed atoms.", "A negative barrier's size isn't reliable, since the edges were corrected after the charge had settled, and the k-mesh misses the band's extremum. It means that there is little or no barrier, and that the other is about the gap.", "The calculated cell of CuAu differs in shape from its measured one by over 5%, so the fit and the strains may not be the real crystal's."]}, "run_times": ["structure search with the learned potential PET-MAD and D3 (36 atoms): 98 s on 16 vCPUs (AMD EPYC).", "r²SCAN+rVV10 potentials and edges of a bulk crystal in our DFT code (6 atoms): 4 s on 16 vCPUs (AMD EPYC).", "HSE06 band edges of a bulk crystal in our DFT code (6 atoms): 5 s on 16 vCPUs (AMD EPYC).", "r²SCAN+rVV10 relaxation of a slab in our DFT code, 3 runs (12 to 36 atoms): 15 to 64 s each on 16 vCPUs (AMD EPYC).", "r²SCAN+rVV10 single point of a slab in our DFT code, 3 runs (12 to 36 atoms): 12 to 82 s each on 16 vCPUs (AMD EPYC)."]}